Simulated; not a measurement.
{"film": "amorphous In–Ga–Zn oxide (In:Ga:Zn = 1:1:2)", "defect": "one H in an oxygen vacancy", "series": "Single H atoms in oxygen vacancies in amorphous In–Ga–Zn oxide (In:Ga:Zn = 1:1:2), from site to site", "method": "Plane-wave PAW DFT in our DFT code, at the one k-point (¼, ¼, ¼) and at the film's own fixed lattice. r²SCAN found the structures, with the middle of a smooth cutoff at 330 eV in the searches and then at 540 eV. HSE06, DD-PBE0 and HISS are single points at those structures, at 510 eV. DD-PBE0 has 1/ε∞ = 0.28 of exact exchange, by the film's calculated ε∞, and HISS is a double range-separated hybrid. An even number of electrons was relaxed without spin, and then tested for a lower magnetic state in r²SCAN, but in the hybrids only at saddles with a narrow gap. \"HSE06, relaxed\" is no single point, but has each structure converged again in HSE06. At each charge DFT relaxed starting structures about the site, and for a full shell that stayed there a learned potential proposed more. The lowest form at the site was taken, which needn't be the lowest in the cell. Where hops were searched, it then settled, step by step, into any lower minimum that it reaches with its electrons kept, either over less than 0.2 eV or, if that minimum is no hop away, by a way no higher than its lowest hop. Values are for the settled form unless they say otherwise. Only forms with the H on metal were searched, and a hydroxyl beside trapped electrons may lie lower. Further electrons count as the defect's if a metal within 4.2 Å of the H has a good share of them, so their trap may be a new bond beside it. Some starts at −1 moved metals or an O by 1 to 3 Å to make room for one, and how fast such a form arises is unknown. The learned potential followed up only the first round of those starts, and only where that gave a new or lower form. A formation energy has the Fermi level at the conduction edge, counts O from ½O₂ and H from ½H₂ at rest, and has Kumagai and Oba's correction for a charge's images. A level (q/q′) is the Fermi level at which those charges tie. Levels are counted from the same method's conduction edge in the perfect cell, with its atoms at rest, so a negative one is in the gap and a positive one in the band. That edge is at Γ, from a 2×2×2 mesh. Electrons that spread over more than a quarter of the atoms are the band's, and give no value. Atoms' shares and charges, lengths and harmonic wavenumbers are r²SCAN's. A free energy adds the ideal gas and three modes for each atom that comes or goes, and no other change in the film's vibrations or edges. To see whether the glass itself had relaxed, each full shell's form was undone, with any missing O put back in the best of up to 25 holes. A form one hop away wasn't, and may include such a gain. It's the end of one of the lowest few hops, and others may end lower. In, Ga and Zn count as bonded to O within 2.65, 2.35 and 2.5 Å, and to H within 2.45, 2.2 and 2.25. A bond to O is broken or made if it passes that by 0.15 Å on both sides. Coordinates are in Å from the O, the vacant site, the H or the middle of two H.", "film's_making": "The film is modelled by 8 cubic, periodic and stoichiometric cells of 162 atoms, with no surface and no hydrogen of their own. A learned potential cooled each from a melt, at 30 K/ps from 1,900 to 700 K, at no pressure. Most compositions were cooled more slowly, but those like this one then tend to crystallise. r²SCAN relaxed the cells to zero pressure, though a cube keeps a shear stress of about 1 GPa, and aged them: it put a vacancy (neutral, and +2) or a proton at each O, or a hydride beside each metal atom, relaxed, undid that and relaxed again, and kept any form that was over 0.04 eV lower with no O–O or metal–metal bond. A wider search can still find lower ones. A sputtered or ALD film isn't made so, and its structure may differ.", "known_errors": "At 34 sites r²SCAN's search was repeated with twice the effort and another seed. Of their 60 forms, 49 kept their energy within 0.05 eV. Seven came out lower, by up to 0.4 eV (about 30% of r²SCAN's gap), and four higher, by up to 0.75. Forms in five compositions were relaxed again in cells eight times as large, in r²SCAN at the lower cutoff and with no new search. Some bare vacancies then gave their electrons to the band, and fell by 0.4 to 1.5 eV (30% of r²SCAN's gap or more), so the small cell can hold forms that a film wouldn't. They were all three neutral ones whose filled level lay within 0.3 eV of the conduction edge, three of 13 from there to 0.7, and seven of nine at +1 within 0.6, but none of 13 deeper forms. With electrons kept at the defect, 39 levels moved by 0.05 eV (root mean square; 4% of that gap), and 81 formation energies by 0.06, but 20 others, in which more than five atoms move over 0.5 Å, by 0.18 (15%). At the same structures, 16 r²SCAN levels differed in VASP by 0.04 eV, and 40 formation energies by 0.07 (root mean squares; 3 and 5% of the gap). From each method's conduction edge, 29 levels lay on average 0.57 eV higher in r²SCAN than in the RPA with G₀W₀'s edge, and 0.40 higher in HSE06 (19 and 14% of G₀W₀'s gap). DD-PBE0's and HISS's differed from the RPA's by 2 and 5% of it (root mean squares), though their gaps are 17% wider. Those tests were made before starts that rearrange the film were added at −1. With about twice the starts, that form's energy then stayed within 0.05 eV at 11 of 16 sites, fell at two, by up to 0.7 eV (about half of r²SCAN's gap), and rose at three, by up to 0.5. In cells eight times as large, 20 forms with two electrons trapped beside one H were relaxed again too. Five of the nine whose filled level lay over r²SCAN's conduction edge or within 0.3 eV of it gave them to the band, but none of 11 deeper ones. With their electrons kept, their levels moved by 0.05 eV (root mean square; 3% of r²SCAN's gap). ", "lab_check": "We found no measured thermodynamic level or formation energy of this defect in an amorphous film, so those and their trends with composition are unchecked. In crystalline ZnO, r²SCAN makes H on an O site a shallow donor, as is observed. Five of hydrogen's harmonic wavenumbers in crystalline ZnO and In₂O₃ were 5.3% from measured ones in r²SCAN (root mean square, with the stretches' anharmonicity taken out), which just misses our bar of 5%. This defect's two were 8% low and 5% high. HSE06's gap of amorphous InGaZnO₄ is 21% under measured ones, and DD-PBE0's and HISS's are 8 to 9% over.", "cell": {"atoms": "In18 Ga18 Zn36 O90", "side_Å": 12.73, "film's_density_g/cm³": 5.67}, "site": "cell 4, site 136 (InGaZn2), an O that was chosen at random, apart from its cell's others", "that_O_in_the_perfect_film": {"its_metals_(and_how_many_O_each_has)": "Ga at 1.90 Å (4 O), Zn at 2.08 Å (4 O), In at 2.09 Å (4 O), Zn at 2.25 Å (5 O)", "Bader_charge_e": -1.3, "electron's_potential_energy_over_the_mean_at_O_eV": -0.74, "atoms_within_3.5_Å_xyz": "O 0.00 0.00 0.00; Ga 0.71 0.30 1.74; Zn 1.22 -0.81 -1.47; In -0.66 1.69 -1.04; Zn -1.09 -1.77 0.87; O 0.48 -1.55 2.17; O 2.34 -1.99 -0.26; O -2.87 -1.11 0.24; O -0.33 1.43 2.72; O 2.68 0.42 -1.60; O 2.50 0.60 1.83; O -2.53 1.18 -1.67; O -0.54 3.21 0.31; O 0.43 -1.96 -2.71; O 0.53 2.28 -2.58"}, "cell's_gap_eV": {"r²SCAN": 1.33, "HSE06": 2.48, "DD-PBE0": 3.46, "HISS": 3.37, "HSE06, relaxed": 2.56}, "calculated_static_permittivity_in_the_correction": 11.5, "charges": [{"charge": "+1", "starting_structures": "29", "hydrogen_is": "H on metal", "hydrogen": [{"nearest_O_Å": 2.925, "its_metals": "In at 1.81 Å (3 O), Zn at 1.82 Å (3 O)", "Bader_charge_e": -0.41}], "from_the_chosen_site_Å": 0.6, "film's_change": {"furthest_move": "In by 0.87 Å", "move_over_0.5_Å": "1 In, 1 Ga, 1 Zn and 1 O", "bonds_broken": "1 In–O and 1 Zn–O", "bonds_made": "2 In–O, 1 Ga–O and 2 Zn–O"}, "atoms_within_3.5_Å_xyz": "H 0.00 0.00 0.00; In -0.60 1.64 -0.44; Zn 1.29 -0.73 -1.06; Zn -1.21 -1.79 1.56; O 0.36 -1.44 2.52; O 2.28 -1.86 0.29; O 2.71 0.53 -1.08; O -2.54 1.33 -1.05; O 0.61 -1.97 -2.29; O 0.52 2.34 -1.98; O -2.86 -1.00 0.84; Ga 0.78 0.20 3.14; O -0.57 3.19 0.91; O -1.16 -3.21 0.12", "H's_wavenumbers_cm⁻¹": [1515, 856, 515], "formation_energy_eV": {"r²SCAN": 3.22, "HSE06": 3.27, "DD-PBE0": 3.71, "HISS": 3.92, "HSE06, relaxed": 3.29}, "of_which_the_images'_correction_in_r²SCAN_eV": 0.09, "a_lower_form_one_hop_away": {"hop": "from H on metal to a hydroxyl", "barrier_in_r²SCAN_eV": 1.29, "formation_energy_eV": {"r²SCAN": 2.57, "HSE06": 2.56, "DD-PBE0": 3.03, "HISS": 3.35, "HSE06, relaxed": 2.59}}, "to_add_for_a_free_energy_eV": {"for its H, against 0.05 bar of H₂": {"100 °C": 0.29}, "note": "Those two gases can't be in equilibrium together. In H₂, water sets a far lower potential for O, which wasn't calculated."}}, {"charge": "0", "starting_structures": "11, of which 2 gave electrons to the conduction band", "hydrogen_is": "H on metal", "hydrogen": [{"nearest_O_Å": 2.503, "its_metals": "Ga at 1.90 Å (4 O), Zn at 2.02 Å (4 O), In at 2.05 Å (3 O)", "Bader_charge_e": -0.44}], "trapped_electrons": {"of_the_highest_filled_level": "In with 3 O has 22% (and gains 0.55 e), Zn with 3 O has 15% (and gains 0.20 e)", "closest_of_those_metals": "In–Zn at 2.78 Å, against 3.16 in the perfect film"}, "from_the_chosen_site_Å": 0.65, "film's_change": {"furthest_move": "Zn by 1.43 Å", "move_over_0.5_Å": "1 Zn, 2 O, 1 Ga and 1 In", "bonds_broken": "1 In–O and 2 Zn–O", "bonds_made": "1 In–O, 1 Ga–O and 3 Zn–O"}, "trapped_electrons'_Kohn–Sham_level_eV": {"r²SCAN": -0.35, "HSE06": -0.99, "DD-PBE0": -1.89, "HISS": -1.6, "HSE06, relaxed": -0.87}, "formation_energy_eV": {"r²SCAN": 4.42, "HSE06": 4.4, "DD-PBE0": 4.48, "HISS": 4.92, "HSE06, relaxed": 4.39}}, {"charge": "−1", "starting_structures": "87, of which 26 gave electrons to the conduction band, 6 went to another place or bonding and 2 trapped their charge elsewhere in the film", "hydrogen_is": "H on metal", "hydrogen": [{"nearest_O_Å": 2.545, "its_metals": "Zn at 1.58 Å (3 O), Ga at 1.72 Å (4 O)", "Bader_charge_e": -0.45}], "trapped_electrons": {"of_the_highest_filled_level": "In with 3 O has 26% (and gains 0.85 e), Zn with 3 O has 15% (and gains 0.30 e)", "closest_of_those_metals": "In–Zn at 2.57 Å, against 3.16 in the perfect film"}, "from_the_chosen_site_Å": 1.31, "film's_change": {"furthest_move": "Zn by 1.47 Å", "move_over_0.5_Å": "1 Zn, 3 O, 1 Ga and 2 In", "bonds_broken": "1 In–O and 4 Zn–O", "bonds_made": "1 In–O, 1 Ga–O and 4 Zn–O"}, "atoms_within_3.5_Å_xyz": "H 0.00 0.00 0.00; Zn -0.96 -1.17 -0.43; Ga 0.98 0.58 1.29; O 1.54 -1.25 1.59; O -0.20 1.99 1.61; O 2.60 1.15 0.61; In -0.26 1.68 -2.38; O -2.71 -0.47 -1.06; Zn 1.79 -2.42 0.09; O 2.38 -1.43 -1.46; Zn 1.36 -0.26 -2.83; O -1.91 -2.39 0.85; O -0.95 -2.62 -1.77", "H's_wavenumbers_cm⁻¹": [1867, 862, 499], "trapped_electrons'_Kohn–Sham_level_eV": {"r²SCAN": -0.63, "HSE06": -1.34, "DD-PBE0": -2.24, "HISS": -1.93, "HSE06, relaxed": -1.31}, "formation_energy_eV": {"r²SCAN": 4.05, "HSE06": 3.72, "DD-PBE0": 3.37, "HISS": 3.81, "HSE06, relaxed": 3.68}, "of_which_the_images'_correction_in_r²SCAN_eV": 0.12, "to_add_for_a_free_energy_eV": {"note": "Those two gases can't be in equilibrium together. In H₂, water sets a far lower potential for O, which wasn't calculated."}}], "level_(+1/−1)_from_the_conduction_edge_eV": {"r²SCAN": 0.42, "HSE06": 0.23, "DD-PBE0": -0.17, "HISS": -0.06, "HSE06, relaxed": 0.19}, "that_level_with_the_lower_forms_one_hop_away_eV": {"r²SCAN": 0.74, "HSE06": 0.58, "DD-PBE0": 0.17, "HISS": 0.23, "HSE06, relaxed": 0.55}, "stable_charge_at_the_conduction_edge,_before_any_hop": {"r²SCAN": "+1", "HSE06": "+1", "DD-PBE0": "−1", "HISS": "−1", "HSE06, relaxed": "+1"}, "those_methods_agree_on_it": false, "formation_energy_of_this_site's_vacancy_with_no_H,_before_any_settling_elsewhere,_by_charge_eV": {"+2": {"r²SCAN": 2.96, "HSE06": 3.24, "DD-PBE0": 4.12, "HISS": 4.32, "HSE06, relaxed": 3.29}, "0": {"r²SCAN": 3.2, "HSE06": 3.03, "DD-PBE0": 3.1, "HISS": 3.51, "HSE06, relaxed": 3.02}}, "energy_of_filling_it_from_H₂,_for_each_H,_with_electrons_at_the_conduction_edge_eV": {"from charge 0 to +1": {"r²SCAN": 0.02, "HSE06": 0.24, "DD-PBE0": 0.61, "HISS": 0.41, "HSE06, relaxed": 0.28}, "from charge +2 to +1": {"r²SCAN": 0.25, "HSE06": 0.03, "DD-PBE0": -0.41, "HISS": -0.4, "HSE06, relaxed": 0.01}}, "notes": ["At charge +1, the film doesn't go back once the defect is undone, but in r²SCAN stays 0.09 eV over where it began.", "At charge 0, in r²SCAN, the highest filled level lies over the conduction edge or within 0.6 eV of it, so in a larger cell the band may take its electrons.", "At charge 0, the program warns of unconfirmed_state in HSE06, DD-PBE0, HISS and relaxed HSE06.", "In DD-PBE0 and HISS, the other charge is the stable one after that hop."], "note_on_the_runs": "A run of rough relaxations has up to four, with the time of all and the steps of the longest.", "run_times": ["rough r²SCAN relaxations of a search, in our DFT code, 22 runs (162 atoms): 53 to 938 s each on 8 vCPUs (AMD EPYC).", "relaxations with a learned potential, and not DFT, 3 runs (162 atoms): 4 to 6 s each on one shared H100.", "rough r²SCAN relaxations of a search, in our DFT code, 41 runs (162 atoms): 151 to 2,713 s each on 4 vCPUs (AMD EPYC, Intel Xeon).", "r²SCAN relaxation and single point, in our DFT code, 4 runs (162 atoms): 202 to 883 s each on 8 vCPUs (AMD EPYC, Intel Xeon).", "single points in HSE06, DD-PBE0, HISS, with the search for lower states, in our DFT code, 2 runs (162 atoms): 41 to 47 s each on one H200.", "HSE06 relaxation and single point, in our DFT code, 2 runs (162 atoms): 25 to 28 s each on one H200.", "r²SCAN force constants by finite differences, in our DFT code, 3 runs (162 atoms): 168 to 231 s each on 8 vCPUs (AMD EPYC).", "single points in HSE06, DD-PBE0, HISS, with the search for lower states, in our DFT code, 2 runs (162 atoms): 45 to 208 s each on one H100.", "HSE06 relaxation and single point, in our DFT code, 2 runs (162 atoms): 25 to 72 s each on one H100.", "the molecule O₂ in each method, in our DFT code (2 atoms): 54 s on one H200.", "the molecule H₂ in each method, in our DFT code (2 atoms): 43 s on one H200.", "rough r²SCAN relaxations of a search, in our DFT code (162 atoms): 8 s on one H200.", "r²SCAN relaxation and single point, in our DFT code (162 atoms): 12 s on one H200.", "single points in r²SCAN, HSE06, DD-PBE0, HISS, with the search for lower states, in our DFT code (162 atoms): 126 s on one H200.", "single points in HSE06, with the search for lower states, in our DFT code (162 atoms): 39 s on one H200."]}